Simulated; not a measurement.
{"formula": "Co2NiPt", "space_group": "Pmma", "property": "relaxed structure and formation energy", "method": {"name": "r²SCAN", "program": "dft", "known_error": "On magnetic metals in our tests, it missed measured formation enthalpies by 0.08 eV per atom and volumes by 2% on average. Its competing phases and elements may have used any of our builds. Put on one zero, their energies agreed within 0.13 meV per atom in nine of ten, but about one magnetic run in fifty ended in another state."}, "notes": ["A learned potential took the relaxation's first steps, and DFT finished it. No distortion of lower symmetry was looked for, except any that an order of spins or orbitals brings, so the crystal may be unstable against one.", "The values with spin–orbit coupling rest on a further run, with no atom moved and the spins started along c. All the others leave it out.", "The hull is built from a list of measured and predicted phases of these elements, in the same method. Most of those were relaxed by a learned potential and then loosely by DFT, which in a few left the potential's cell as it was.", "In our tests the cohesive energies of 22 transition metals missed by 0.4 eV per atom on average, and a compound carries its elements' errors in proportion.", "The states at the Fermi level are averaged over about 0.1 eV.", "A label such as Co1 counts that element's sites, in the structure's order.", "The formation energy is relative to ferromagnetic fcc Co (lower in r²SCAN than its usual form), ferromagnetic fcc Ni and fcc Pt.", "r²SCAN puts the magnetic metals Cr, Fe and Co too low in energy beside many of their compounds, so one that has been made can seem unstable, most of all where that element is among its competing phases. In our tests, the formation energies of CoSb, Co₂P, Zr₂Co, HfCo₂, FeGe, FeSi and Cr₃Si lay about 0.1 to 0.2 eV per atom above measured ones, but those of Pt's alloys with Cr or Fe (CrPt₃, FePt, FePt₃ and Fe₃Pt) lay about as far below.", "r²SCAN can give a metal moments that are too large, or that the real one lacks, and can choose the wrong order."], "structure": {"cell": {"a": 3.668, "b": 3.589, "c": 7.277}, "sites": [["Co", "2e", 0.25, 0, 0.113], ["Co", "2f", 0.25, 0.5, 0.8851], ["Ni", "2e", 0.25, 0, 0.6376], ["Pt", "2f", 0.25, 0.5, 0.3633]], "relaxed_in": "r²SCAN", "before_relaxation": {"source": "a calculated one from the Alexandria database", "space_group": "Pmma", "cell": {"a": 3.686, "b": 3.625, "c": 7.346}, "sites": [["Co", "2e", 0.25, 0, 0.1124], ["Co", "2f", 0.25, 0.5, 0.8865], ["Ni", "2e", 0.25, 0, 0.6372], ["Pt", "2f", 0.25, 0.5, 0.3627]]}}, "values": {"formation_energy_eV_per_atom": -0.073, "energy_above_hull_meV_per_atom": 44, "cohesive_energy_eV_per_atom": 5.02, "band_gap_eV": 0.0, "states_at_fermi_level_per_eV_per_atom": 0.75, "unenhanced_sommerfeld_coefficient_mJ_per_K2_per_mol_of_atoms": 1.76, "density_g_per_cm3": 12.88, "volume_Å3_per_atom": 11.98, "magnetic_order": "ferromagnetic", "kind_of_order_is_decided_in_this_method": true, "net_moment_μB_per_formula_unit": 4.98, "formation_energy_with_spin_orbit_eV_per_atom": -0.069, "band_gap_with_spin_orbit_eV": 0.0, "states_at_fermi_level_with_spin_orbit_per_eV_per_atom": 0.75, "dimensions_of_bonding": 3, "is_polar": false, "nearest_neighbours_Å": {"Co–Co": 2.44, "Co–Ni": 2.54, "Co–Pt": 2.56}, "neighbours": {"Co1": "8 Co (2 at 2.44, 2 at 2.46 and 4 at 2.57 Å), 2 Pt at 2.56 Å and 2 Ni at 2.58 Å [cuboctahedron]", "Co2": "8 Co (2 at 2.44, 2 at 2.48 and 4 at 2.57 Å), 2 Ni at 2.54 Å and 2 Pt at 2.57 Å [cuboctahedron]", "Ni": "4 Co (2 at 2.54 and 2 at 2.58 Å), 6 Pt (4 at 2.57 and 2 at 2.68 Å) and 2 Ni at 2.71 Å [cuboctahedron]", "Pt": "4 Co (2 at 2.56 and 2 at 2.57 Å), 6 Ni (4 at 2.57 and 2 at 2.68 Å) and 2 Pt at 2.71 Å [cuboctahedron]"}, "lowest_mixture_of_other_formulas": [{"formula": "Co3Pt", "space_group": "P6_3/mmc", "share_of_atoms": 0.667, "formation_energy_eV_per_atom": -0.117, "structure_is_from": "the Materials Project"}, {"formula": "Ni3Pt", "space_group": "Pm-3m", "share_of_atoms": 0.333, "formation_energy_eV_per_atom": -0.09, "structure_is_from": "the Materials Project"}], "energy_above_that_mixture_meV_per_atom": 35}, "notes_on_the_results": {"notes": ["The crystal lies 44 meV per atom above another structure of this formula, one from our own calculations in space group Cmcm. That structure has a formation energy of −0.117 eV per atom and 12.0 Å³ per atom, and is listed with 8 atoms in its primitive cell. On its own mesh of k-points, that structure's gap is zero in r²SCAN."]}, "run_times": {"relaxation_and_ground_state": ["The learned potential PET-OMat, first guess at the structure, which DFT may not use (8 atoms): 9 s on 4 vCPUs (AMD EPYC).", "r²SCAN single point, 14 runs (8 atoms): from 12 s (448 k-points, light settings) to 93 s (448 k-points, spin-polarised, light settings) on 4 vCPUs (Intel Xeon), summing to 8.7 min.", "r²SCAN single point, 27 runs (spin-polarised): from 14 s (16 atoms, 224 k-points, light settings) to 1.7 min (16 atoms, 256 k-points, light settings) on 16 vCPUs, summing to 16 min.", "r²SCAN relaxation, 5 runs (spin-polarised): from 17 s (8 atoms, 384 k-points, 6 steps) to 73 s (16 atoms, 504 k-points, 5 steps) on 16 vCPUs, summing to 3.6 min.", "r²SCAN single point (16 atoms, 243 k-points, spin-polarised, light settings): 2.2 min on 16 vCPUs (Intel Xeon).", "r²SCAN single point with band energies (8 atoms, 900 k-points, bands at 390 k-points, spin-polarised): 32 s on 16 vCPUs (Intel Xeon).", "r²SCAN single point with density of states (8 atoms, 216 k-points, 1,728-point k-mesh for the density of states, spin-polarised): 21 s on 16 vCPUs (Intel Xeon).", "r²SCAN+SOC single point with density of states (8 atoms, 216 k-points, 1,728-point k-mesh for the density of states): 62 s on 16 vCPUs (Intel Xeon).", "Together these used 6.9 vCPU-hours."]}}